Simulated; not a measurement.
{"material": "amorphous SiO₂/largely crystalline HfO₂ with an oxide layer of 75% Mg and 25% Ga", "family": "dipole layers between amorphous silica and largely crystalline hafnia", "design": {"dopant": "Ga", "codopant": "Mg", "share": 75}, "added_cations_1e14_per_cm2": {"Ga": 1.81, "Mg": 5.44}, "method": "Learned potentials made this structure. NEP89 quenched the two films, and PET-MAD relaxed them, and then, with every mass set to 25 u, melted the middle of the stack at 5000 K, held it at 3200 K for 4.5 ps, cooled it to 1400 K in 9 ps and then to 100 K, and relaxed it. r²SCAN at 500 eV (PAW, Γ point, dipole correction) then relaxed it for up to 12 steps, towards 0.12 eV/Å. Atoms tagged 0 stayed where the potentials put them, and those tagged 2 moved as one body. The undoped stacks' and crystalline oxides' values were calculated beforehand in the DFT code, with the same PAW files. A threshold shift is the vacuum step of a blank, which is the same stack with a layer of HfO₂, less this stack's.", "check_against_measurements": "This method missed its check: for six elements, differences between mean shifts were 0.32 V off, where 0.25 was allowed and predicting no change gives 0.44. That supports a large change's direction, and not its size. The other quantities are unchecked. No measured shift was compared for Ga.", "limits": "There is no silicon channel, gate metal or fixed charge, and the layer was put at the interface by hand. The potentials have no explicit long-range electrostatics. PET-MAD's energies favour large dipoles more than r²SCAN's do, so it probably exaggerates differences between layers. The slab's free faces can set its gap. The melt's height is fixed by an assumed volume for each oxide, which the added thickness mostly repeats.", "note": "This is one small glass. Its step scatters from glass to glass by 0.6 to 1.2 V, depending on the layer, so only the mean of many is a prediction. A state's shares are as the DFT code divides it among the atoms, and another division would give other shares.", "zero_of_the_shifts": "The blank only adds HfO₂ to HfO₂, which should shift nothing, yet its vacuum step lies 0.26 ± 0.05 V from that of the stack with no layer, for an unknown cause. So the zero of these shifts is unsure by about that much, and those from the blank were mostly more negative than the measured ones. This layer's mean shift is negative from the blank and positive from the stack with no layer, so the calculation doesn't show which way it moves a threshold.", "threshold_shift_of_all_cells_V": {"mean": -0.257, "standard_error": 0.077, "cells": 128, "mean_from_the_stack_with_no_layer": 0.007}, "r2SCAN": {"vacuum_step_hafnia_less_silica_eV": 0.006, "slab_gap_eV": 3.694, "highest_filled_state_shares": {"Si": 0.01, "O": 0.96, "Hf": 0.03, "Mg": 0.01, "Ga": 0.0}, "lowest_empty_state_shares": {"Si": 0.28, "O": 0.65, "Hf": 0.01, "Mg": 0.05, "Ga": 0.0}, "threshold_shift_V": -1.479, "largest_force_left_eV_per_angstrom": 0.111, "dopants": {"Ga": {"effective_coordination_number": 4.38, "oxygen_bond_angstrom": 1.902, "share_of_its_oxygens_on_Si": 0.44, "share_of_its_oxygens_on_Hf": 0.67}, "Mg": {"effective_coordination_number": 3.9, "oxygen_bond_angstrom": 1.982, "share_of_its_oxygens_on_Si": 0.76, "share_of_its_oxygens_on_Hf": 0.38}}, "Si_O_Si_bridges": 39, "oxygens_on_one_Si": 18, "O_O_bonds": 0}, "structure_from_the_learned_potentials": {"cell_angstrom": [10.5, 10.5, 28.0], "elements": "Si Si O O O O O Si O O Si O O O Si O O O Si O O Si Si O O O O Si O O O O Si O Si O Si O Si O O O O O Si O Si Si Si O O Si Si O O O O O O Si O O O O O Si O Si Si O Si O O O O Hf O Hf Hf Hf O O O O O O Hf Hf Hf O O O Hf Hf Hf O O O O O Hf O O O O Hf Hf O O Hf O Hf O O O Hf Hf O O O Hf Hf O O Hf O Hf Hf O Hf O Hf O O O O O O O O O O O O Mg Mg Mg O Ga Ga O O Mg Mg Mg O O O O O O", "tags": "00011101010000001100100100011011000111101101111110000000010110110001011022212212211211211212211211212222111122221212121212111122212211111111222211111111111111111", "positions_angstrom": [[7.484, 8.54, 6.072], [7.099, 0.85, 6.06], [1.597, 6.34, 5.729], [3.267, 0.333, 13.431], [5.049, 4.965, 11.755], [5.662, 10.043, 12.611], [4.735, 9.194, 8.738], [0.598, 8.215, 13.819], [6.748, 2.186, 5.194], [9.697, 2.663, 11.238], [2.865, 2.581, 6.197], [6.34, 3.605, 7.304], [8.898, 7.745, 6.118], [1.711, 3.65, 5.76], [1.023, 4.974, 6.371], [5.766, 0.5, 6.96], [2.748, 8.53, 10.137], [2.879, 6.316, 11.768], [5.43, 6.338, 5.835], [4.28, 2.982, 5.556], [7.651, 5.514, 11.976], [6.027, 9.98, 8.21], [9.657, 0.68, 7.89], [5.13, 9.686, 15.232], [5.428, 6.012, 7.45], [2.886, 7.628, 7.686], [1.308, 4.886, 7.973], [5.464, 3.467, 15.711], [0.684, 6.785, 10.548], [9.919, 5.189, 6.179], [6.842, 10.055, 9.656], [9.534, 7.863, 13.45], [6.574, 5.019, 8.087], [10.076, 2.051, 8.685], [5.82, 3.424, 5.763], [9.704, 4.787, 9.665], [4.42, 9.808, 13.666], [2.814, 3.711, 12.368], [1.936, 7.544, 11.195], [6.456, 7.503, 5.405], [1.378, 3.172, 9.889], [8.727, 7.539, 9.991], [7.07, 8.876, 7.62], [1.203, 6.856, 14.464], [3.488, 4.749, 11.401], [6.494, 4.889, 9.654], [6.33, 5.688, 11.077], [9.539, 2.433, 12.864], [8.37, 9.209, 9.974], [3.097, 2.569, 7.796], [2.08, 8.963, 5.6], [1.762, 10.338, 6.43], [2.645, 7.499, 6.081], [8.332, 1.097, 7.08], [2.472, 10.2, 7.874], [7.482, 9.965, 5.26], [10.321, 6.966, 8.13], [8.282, 9.382, 11.545], [4.007, 6.961, 5.392], [9.939, 6.422, 9.617], [0.348, 1.57, 13.362], [2.395, 1.121, 5.676], [9.393, 9.984, 8.985], [3.42, 4.574, 9.738], [0.201, 0.15, 6.76], [9.241, 6.435, 7.008], [7.943, 5.784, 7.7], [10.259, 3.208, 9.87], [3.154, 8.936, 8.608], [6.143, 7.289, 10.949], [2.354, 3.801, 8.784], [5.884, 4.93, 5.107], [5.677, 4.218, 20.876], [5.679, 7.718, 20.869], [8.205, 0.724, 21.07], [8.268, 2.531, 17.404], [8.202, 7.722, 21.067], [4.421, 0.718, 22.453], [5.852, 0.628, 18.779], [9.67, 4.22, 22.465], [2.951, 7.715, 21.06], [1.982, 7.523, 17.26], [1.223, 4.468, 16.899], [0.43, 0.731, 20.872], [3.933, 6.351, 15.591], [1.609, 5.848, 19.172], [4.422, 4.216, 22.459], [8.585, 7.892, 15.285], [0.593, 7.754, 18.629], [5.71, 2.47, 22.833], [9.468, 9.291, 18.984], [0.426, 4.218, 20.882], [9.671, 7.721, 22.454], [10.096, 4.354, 15.53], [0.145, 4.415, 18.801], [3.271, 2.464, 22.888], [9.57, 3.901, 13.618], [9.616, 6.314, 19.015], [0.462, 9.472, 22.816], [7.168, 0.764, 17.233], [1.839, 9.468, 21.349], [0.428, 7.717, 20.872], [2.955, 0.721, 21.063], [3.272, 9.466, 22.874], [4.138, 0.998, 17.917], [0.1, 0.414, 18.863], [5.842, 4.509, 18.782], [8.127, 1.772, 13.102], [8.521, 5.976, 22.887], [9.674, 0.722, 22.457], [5.681, 0.728, 20.874], [1.835, 2.468, 21.362], [7.015, 5.997, 19.187], [5.71, 9.469, 22.821], [4.002, 3.57, 16.524], [7.087, 5.97, 21.359], [2.608, 2.12, 17.227], [8.202, 4.221, 21.079], [0.953, 0.715, 17.096], [3.272, 5.971, 22.885], [8.056, 7.748, 18.505], [7.089, 9.472, 21.357], [1.681, 2.667, 19.008], [8.816, 5.8, 15.212], [5.469, 7.581, 15.252], [6.702, 2.477, 19.222], [4.419, 7.715, 22.449], [1.834, 5.965, 21.361], [8.523, 9.471, 22.885], [2.814, 5.792, 17.196], [0.461, 5.973, 22.833], [7.086, 2.472, 21.364], [6.798, 9.379, 19.205], [9.173, 4.349, 17.381], [1.549, 9.509, 19.279], [1.465, 8.46, 12.418], [9.516, 2.324, 15.842], [7.863, 9.836, 14.811], [6.537, 3.716, 17.011], [4.265, 5.518, 18.485], [8.523, 2.47, 22.893], [5.71, 5.969, 22.825], [0.462, 2.468, 22.836], [2.951, 4.217, 21.076], [5.518, 9.044, 10.982], [2.392, 2.057, 13.34], [7.59, 0.007, 12.939], [6.919, 7.733, 16.717], [0.537, 0.867, 15.17], [6.554, 0.392, 15.53], [0.484, 9.52, 14.78], [5.876, 4.598, 14.674], [8.01, 7.464, 12.215], [2.983, 6.61, 13.847], [7.594, 4.942, 13.826], [9.541, 7.873, 17.035], [5.735, 1.967, 15.158], [9.541, 2.232, 18.87], [1.988, 2.097, 15.304], [6.943, 7.29, 14.019], [4.141, 8.174, 13.635]]}, "structure_after_r2SCAN": {"cell_angstrom": [10.5, 10.5, 28.0], "elements": "Si Si O O O O O Si O O Si O O O Si O O O Si O O Si Si O O O O Si O O O O Si O Si O Si O Si O O O O O Si O Si Si Si O O Si Si O O O O O O Si O O O O O Si O Si Si O Si O O O O Hf O Hf Hf Hf O O O O O O Hf Hf Hf O O O Hf Hf Hf O O O O O Hf O O O O Hf Hf O O Hf O Hf O O O Hf Hf O O O Hf Hf O O Hf O Hf Hf O Hf O Hf O O O O O O O O O O O O Mg Mg Mg O Ga Ga O O Mg Mg Mg O O O O O O", "tags": "00011101010000001100100100011011000111101101111110000000010110110001011022212212211211211212211211212222111122221212121212111122212211111111222211111111111111111", "positions_angstrom": [[7.484, 8.54, 6.072], [7.099, 0.85, 6.06], [1.597, 6.34, 5.729], [3.29, 0.459, 13.424], [5.05, 5.064, 11.733], [5.711, 10.231, 12.566], [4.735, 9.194, 8.738], [0.663, 8.386, 13.788], [6.748, 2.186, 5.194], [9.669, 2.72, 11.235], [2.865, 2.581, 6.197], [6.34, 3.605, 7.304], [8.898, 7.745, 6.118], [1.711, 3.65, 5.76], [1.023, 4.974, 6.371], [5.766, 0.5, 6.96], [2.724, 8.572, 10.118], [2.892, 6.412, 11.756], [5.43, 6.338, 5.835], [4.28, 2.982, 5.556], [7.679, 5.591, 11.954], [6.027, 9.98, 8.21], [9.657, 0.68, 7.89], [5.195, 9.86, 15.19], [5.428, 6.012, 7.45], [2.886, 7.628, 7.686], [1.308, 4.886, 7.973], [5.545, 3.635, 15.692], [0.678, 6.834, 10.563], [9.919, 5.189, 6.179], [6.846, 10.08, 9.641], [9.614, 7.98, 13.412], [6.574, 5.019, 8.087], [10.076, 2.051, 8.685], [5.82, 3.424, 5.763], [9.725, 4.811, 9.656], [4.485, 9.975, 13.636], [2.807, 3.807, 12.336], [1.923, 7.616, 11.196], [6.456, 7.503, 5.405], [1.376, 3.17, 9.885], [8.733, 7.565, 9.975], [7.07, 8.876, 7.62], [1.322, 7.055, 14.422], [3.493, 4.844, 11.383], [6.505, 4.904, 9.655], [6.353, 5.749, 11.062], [9.549, 2.537, 12.876], [8.366, 9.226, 9.962], [3.097, 2.569, 7.796], [2.08, 8.963, 5.6], [1.762, 10.338, 6.43], [2.645, 7.499, 6.081], [8.332, 1.097, 7.08], [2.472, 10.2, 7.874], [7.482, 9.965, 5.26], [10.321, 6.966, 8.13], [8.298, 9.436, 11.526], [4.007, 6.961, 5.392], [9.944, 6.446, 9.627], [0.37, 1.682, 13.338], [2.395, 1.121, 5.676], [9.396, 9.983, 8.968], [3.404, 4.625, 9.723], [0.201, 0.15, 6.76], [9.241, 6.435, 7.008], [7.943, 5.784, 7.7], [10.257, 3.222, 9.866], [3.154, 8.936, 8.608], [6.17, 7.347, 10.89], [2.354, 3.809, 8.79], [5.884, 4.93, 5.107], [5.851, 4.39, 20.841], [5.853, 7.891, 20.834], [8.379, 0.897, 21.035], [8.371, 2.683, 17.427], [8.376, 7.895, 21.032], [4.595, 0.89, 22.418], [5.976, 0.796, 18.749], [9.844, 4.393, 22.43], [3.125, 7.887, 21.025], [2.098, 7.688, 17.216], [1.322, 4.677, 16.857], [0.604, 0.903, 20.837], [4.059, 6.557, 15.571], [1.773, 6.014, 19.136], [4.596, 4.388, 22.424], [8.694, 8.043, 15.273], [0.734, 7.929, 18.602], [5.884, 2.642, 22.798], [9.619, 9.466, 18.955], [0.6, 4.391, 20.847], [9.845, 7.894, 22.419], [10.201, 4.472, 15.525], [0.274, 4.612, 18.775], [3.445, 2.636, 22.853], [9.602, 4.009, 13.611], [9.775, 6.467, 18.986], [0.636, 9.645, 22.781], [7.277, 0.928, 17.183], [2.013, 9.641, 21.314], [0.602, 7.889, 20.836], [3.129, 0.894, 21.028], [3.446, 9.638, 22.839], [4.272, 1.187, 17.883], [0.252, 0.573, 18.844], [5.972, 4.688, 18.757], [8.141, 1.875, 13.141], [8.695, 6.149, 22.852], [9.848, 0.895, 22.422], [5.855, 0.901, 20.839], [2.009, 2.641, 21.327], [7.169, 6.158, 19.143], [5.884, 9.642, 22.786], [4.074, 3.759, 16.481], [7.261, 6.143, 21.323], [2.722, 2.275, 17.182], [8.376, 4.394, 21.044], [1.105, 0.845, 17.065], [3.446, 6.144, 22.85], [8.166, 7.925, 18.479], [7.263, 9.645, 21.322], [1.847, 2.845, 18.948], [8.959, 5.951, 15.195], [5.588, 7.771, 15.218], [6.864, 2.636, 19.178], [4.593, 7.888, 22.413], [2.008, 6.138, 21.326], [8.697, 9.644, 22.85], [2.942, 5.96, 17.18], [0.635, 6.145, 22.798], [7.26, 2.645, 21.329], [6.953, 9.558, 19.162], [9.282, 4.482, 17.354], [1.707, 9.676, 19.243], [1.481, 8.62, 12.356], [9.609, 2.417, 15.843], [7.901, 9.953, 14.783], [6.627, 3.874, 16.979], [4.421, 5.715, 18.45], [8.697, 2.643, 22.857], [5.884, 6.142, 22.79], [0.636, 2.64, 22.8], [3.125, 4.39, 21.041], [5.531, 9.089, 11.042], [2.401, 2.175, 13.33], [7.651, 0.102, 12.912], [7.016, 7.894, 16.689], [0.565, 1.05, 15.182], [6.638, 0.577, 15.487], [0.478, 9.687, 14.744], [5.962, 4.748, 14.641], [8.08, 7.531, 12.218], [3.102, 6.785, 13.84], [7.686, 5.112, 13.843], [9.636, 8.041, 17.017], [5.766, 2.124, 15.15], [9.682, 2.38, 18.851], [1.991, 2.339, 15.27], [7.047, 7.395, 13.988], [4.26, 8.333, 13.54]]}, "run_times": ["melt and quench of 2 cells with the learned potential PET-MAD, 64 runs (161 atoms): 2,047 to 5,762 s each on 4 vCPUs (AMD EPYC, Intel Xeon).", "r²SCAN relaxation, 128 runs (161 atoms): 95 to 1,109 s each on 16 vCPUs (AMD EPYC, Intel Xeon).", "HSE06 single point, 4 runs (161 atoms): 437 to 727 s each on 16 vCPUs (AMD EPYC, Intel Xeon)."]}